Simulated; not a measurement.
{"series": "Core levels after adsorption of compounds of Ru on Mo(110), with half a layer of O in threefold hollows (2×1)", "what_changes": "the ligands", "about": "These values are gathered from the members' own records, and the series may have further members that aren't given here. A pair of members is compared in the methods that have both. The methods disagree on it if two put it in opposite orders, each by more than any stated margin, and it's otherwise too close to tell if one is within that margin. Signs are counted likewise. A percentage is null where the mean size is within the margin. Agreement between methods doesn't show that they're right.", "quantities": [{"quantity": "Ru 3d5/2 binding energy from the Fermi level, in eV", "methods_and_checks": ["Plane-wave PAW DFT in VASP 6.6.1, as the difference of total energies with and without a core hole, corrected on a surface for the hole's periodic images. Each functional takes the same structure, which r²SCAN+rVV10 in our DFT code relaxed, mostly from a learned potential's proposal. Each element's binding energies are tied to one measured line, so the functionals' agreement on their size shows little, and it's their changes between members that test them. The runs have a frozen core, and on our test molecules r²SCAN's 2p shifts of Al, Si, P and S were on average 6 to 7% larger than all-electron PySCF's, by up to 0.6 eV, and some metals' were off by as large a share or more. A small shift whose initial- and final-state parts nearly cancel can be off by a larger one. A member with unlike atoms of an element gives the sort that its note names. Unless the quantity names an element, that atom can be of another element from one member to the next, as the one that binds comes first. Outside metals each face has its own zero, its vacuum level, so a change of binding energy between faces includes that of their potentials, and spectra wouldn't show it as it stands. Members can differ in their site and coverage, and their own records have the known errors."], "members": [{"member": "RuO4", "note": "3d5/2 of Ru in RuO4, bonded to 4 O; its own record has a doubt; its sort is unchecked against measurements", "r²SCAN": 281.36, "RPBE": 281.05, "PBEsol": 281.01}, {"member": "Ru(chd)(CO)3", "note": "3d5/2 of Ru in Ru(chd)(CO)3, bonded to 7 C; its sort is unchecked against measurements", "r²SCAN": 280.56, "RPBE": 280.53, "PBEsol": 280.47}, {"member": "RuCpEt(CO)2", "note": "3d5/2 of Ru in RuCpEt(CO)2, bonded to 8 C; its sort is unchecked against measurements", "r²SCAN": 280.61, "RPBE": 280.55, "PBEsol": 280.5}, {"member": "Ru(dmbd)(CO)3", "note": "3d5/2 of Ru in Ru(dmbd)(CO)3, bonded to 7 C, and to Mo of the surface; its sort is unchecked against measurements", "r²SCAN": 280.61, "RPBE": 280.59, "PBEsol": 280.52}, {"member": "Ru(C6H6)(chd)", "note": "3d5/2 of Ru in Ru(C6H6)(chd), bonded to 6 C, and to 2 O and Mo of the surface; its own record has a doubt; its sort is unchecked against measurements", "r²SCAN": 279.83, "RPBE": 279.83, "PBEsol": 279.8}], "agreement": {"margin": 0.1, "all methods": {"on_each_member's_sign": {"agree": 5, "disagree": 0}, "on_each_pair's_order": {"agree": 7, "disagree": 0, "too_close_to_tell": 3}}, "RPBE against r²SCAN": {"on_each_member's_sign": {"agree": 5, "disagree": 0}, "on_each_pair's_order": {"agree": 7, "disagree": 0, "too_close_to_tell": 3}, "mean_difference": -0.084, "mean_absolute_difference_as_percent_of_the_mean_size": 0.0, "mean_absolute_difference_in_changes_between_members_as_percent_of_their_mean_size": 21.2}, "PBEsol against r²SCAN": {"on_each_member's_sign": {"agree": 5, "disagree": 0}, "on_each_pair's_order": {"agree": 7, "disagree": 0, "too_close_to_tell": 3}, "mean_difference": -0.134, "mean_absolute_difference_as_percent_of_the_mean_size": 0.0, "mean_absolute_difference_in_changes_between_members_as_percent_of_their_mean_size": 21.2}}}, {"quantity": "shift of the named atom's line from the free molecule's, in eV", "methods_and_checks": ["Plane-wave PAW DFT in VASP 6.6.1, as the difference of total energies with and without a core hole, corrected on a surface for the hole's periodic images. Each functional takes the same structure, which r²SCAN+rVV10 in our DFT code relaxed, mostly from a learned potential's proposal. Each element's binding energies are tied to one measured line, so the functionals' agreement on their size shows little, and it's their changes between members that test them. The runs have a frozen core, and on our test molecules r²SCAN's 2p shifts of Al, Si, P and S were on average 6 to 7% larger than all-electron PySCF's, by up to 0.6 eV, and some metals' were off by as large a share or more. A small shift whose initial- and final-state parts nearly cancel can be off by a larger one. A member with unlike atoms of an element gives the sort that its note names. Unless the quantity names an element, that atom can be of another element from one member to the next, as the one that binds comes first. Outside metals each face has its own zero, its vacuum level, so a change of binding energy between faces includes that of their potentials, and spectra wouldn't show it as it stands. Members can differ in their site and coverage, and their own records have the known errors."], "members": [{"member": "RuO4", "note": "3d5/2 of Ru in RuO4, bonded to 4 O; counted from free RuO4's Ru bonded to 4 O; its own record has a doubt; its sort is unchecked against measurements", "r²SCAN": -9.2, "RPBE": -8.92, "PBEsol": -8.68}, {"member": "Ru(chd)(CO)3", "note": "3d5/2 of Ru in Ru(chd)(CO)3, bonded to 7 C; counted from free Ru(chd)(CO)3's Ru bonded to 7 C; its sort is unchecked against measurements", "r²SCAN": -1.76, "RPBE": -1.79, "PBEsol": -1.61}, {"member": "RuCpEt(CO)2", "note": "3d5/2 of Ru in RuCpEt(CO)2, bonded to 8 C; counted from free RuCpEt(CO)2's Ru bonded to 8 C; its sort is unchecked against measurements", "r²SCAN": -1.57, "RPBE": -1.62, "PBEsol": -1.43}, {"member": "Ru(dmbd)(CO)3", "note": "3d5/2 of Ru in Ru(dmbd)(CO)3, bonded to 7 C, and to Mo of the surface; counted from free Ru(dmbd)(CO)3's Ru bonded to 7 C; its sort is unchecked against measurements", "r²SCAN": -1.7, "RPBE": -1.72, "PBEsol": -1.55}, {"member": "Ru(C6H6)(chd)", "note": "3d5/2 of Ru in Ru(C6H6)(chd), bonded to 6 C, and to 2 O and Mo of the surface; counted from free Ru(C6H6)(chd)'s Ru bonded to 10 C; its own record has a doubt; its sort is unchecked against measurements", "r²SCAN": -0.42, "RPBE": -0.55, "PBEsol": -0.38}], "agreement": {"margin": 0.1, "all methods": {"on_each_member's_sign": {"agree": 5, "disagree": 0}, "on_each_pair's_order": {"agree": 8, "disagree": 0, "too_close_to_tell": 2}}, "RPBE against r²SCAN": {"on_each_member's_sign": {"agree": 5, "disagree": 0}, "on_each_pair's_order": {"agree": 8, "disagree": 0, "too_close_to_tell": 2}, "mean_difference": 0.01, "mean_absolute_difference_as_percent_of_the_mean_size": 3.5, "mean_absolute_difference_in_changes_between_members_as_percent_of_their_mean_size": 4.8}, "PBEsol against r²SCAN": {"on_each_member's_sign": {"agree": 5, "disagree": 0}, "on_each_pair's_order": {"agree": 9, "disagree": 0, "too_close_to_tell": 1}, "mean_difference": 0.2, "mean_absolute_difference_as_percent_of_the_mean_size": 6.8, "mean_absolute_difference_in_changes_between_members_as_percent_of_their_mean_size": 5.5}}}, {"quantity": "O 1s binding energy from the Fermi level, in eV", "methods_and_checks": ["Plane-wave PAW DFT in VASP 6.6.1, as the difference of total energies with and without a core hole, corrected on a surface for the hole's periodic images. Each functional takes the same structure, which r²SCAN+rVV10 in our DFT code relaxed, mostly from a learned potential's proposal. Each element's binding energies are tied to one measured line, so the functionals' agreement on their size shows little, and it's their changes between members that test them. The runs have a frozen core, and on our test molecules r²SCAN's 2p shifts of Al, Si, P and S were on average 6 to 7% larger than all-electron PySCF's, by up to 0.6 eV, and some metals' were off by as large a share or more. A small shift whose initial- and final-state parts nearly cancel can be off by a larger one. A member with unlike atoms of an element gives the sort that its note names. Unless the quantity names an element, that atom can be of another element from one member to the next, as the one that binds comes first. Outside metals each face has its own zero, its vacuum level, so a change of binding energy between faces includes that of their potentials, and spectra wouldn't show it as it stands. Members can differ in their site and coverage, and their own records have the known errors."], "members": [{"member": "RuO4", "note": "1s of O in RuO4, bonded to Ru, and to 3 Mo of the surface; its own record has a doubt; its sort is unchecked against measurements", "r²SCAN": 530.58, "RPBE": 530.65, "PBEsol": 530.9}, {"member": "Ru(chd)(CO)3", "note": "1s of O in Ru(chd)(CO)3, bonded to C, and to 2 Mo of the surface; its sort is unchecked against measurements", "r²SCAN": 531.45, "RPBE": 531.48, "PBEsol": 531.66}, {"member": "RuCpEt(CO)2", "note": "1s of O in RuCpEt(CO)2, bonded to C, and to 2 Mo of the surface; its sort is unchecked against measurements", "r²SCAN": 531.66, "RPBE": 531.66, "PBEsol": 531.83}, {"member": "Ru(dmbd)(CO)3", "note": "1s of O in Ru(dmbd)(CO)3, bonded to C, and to 2 Mo of the surface; its sort is unchecked against measurements", "r²SCAN": 531.36, "RPBE": 531.39, "PBEsol": 531.58}], "agreement": {"margin": 0.1, "all methods": {"on_each_member's_sign": {"agree": 4, "disagree": 0}, "on_each_pair's_order": {"agree": 5, "disagree": 0, "too_close_to_tell": 1}}, "RPBE against r²SCAN": {"on_each_member's_sign": {"agree": 4, "disagree": 0}, "on_each_pair's_order": {"agree": 5, "disagree": 0, "too_close_to_tell": 1}, "mean_difference": 0.0325, "mean_absolute_difference_as_percent_of_the_mean_size": 0.0, "mean_absolute_difference_in_changes_between_members_as_percent_of_their_mean_size": 6.3}, "PBEsol against r²SCAN": {"on_each_member's_sign": {"agree": 4, "disagree": 0}, "on_each_pair's_order": {"agree": 5, "disagree": 0, "too_close_to_tell": 1}, "mean_difference": 0.23, "mean_absolute_difference_as_percent_of_the_mean_size": 0.0, "mean_absolute_difference_in_changes_between_members_as_percent_of_their_mean_size": 13.8}}}, {"quantity": "shift from the substrate's own line, of a surface atom that the species has changed, in eV", "methods_and_checks": ["Plane-wave PAW DFT in VASP 6.6.1, as the difference of total energies with and without a core hole, corrected on a surface for the hole's periodic images. Each functional takes the same structure, which r²SCAN+rVV10 in our DFT code relaxed, mostly from a learned potential's proposal. Each element's binding energies are tied to one measured line, so the functionals' agreement on their size shows little, and it's their changes between members that test them. The runs have a frozen core, and on our test molecules r²SCAN's 2p shifts of Al, Si, P and S were on average 6 to 7% larger than all-electron PySCF's, by up to 0.6 eV, and some metals' were off by as large a share or more. A small shift whose initial- and final-state parts nearly cancel can be off by a larger one. A member with unlike atoms of an element gives the sort that its note names. Unless the quantity names an element, that atom can be of another element from one member to the next, as the one that binds comes first. Outside metals each face has its own zero, its vacuum level, so a change of binding energy between faces includes that of their potentials, and spectra wouldn't show it as it stands. Members can differ in their site and coverage, and their own records have the known errors."], "members": [{"member": "RuO4", "note": "3d5/2 of surface Mo bonded to O and 10 Mo, and to 2 O of the species; its own record has a doubt; its sort is unchecked against measurements", "r²SCAN": 0.54, "RPBE": 0.49, "PBEsol": 0.5}, {"member": "Ru(chd)(CO)3", "note": "3d5/2 of surface Mo bonded to O and 10 Mo, and to C of the species; its sort is unchecked against measurements", "r²SCAN": 0.02, "RPBE": -0.01, "PBEsol": -0.01}, {"member": "RuCpEt(CO)2", "note": "3d5/2 of surface Mo bonded to O and 10 Mo, and to O and C of the species; its sort is unchecked against measurements", "r²SCAN": 0.29, "RPBE": 0.24, "PBEsol": 0.24}, {"member": "Ru(dmbd)(CO)3", "note": "3d5/2 of surface Mo bonded to O and 10 Mo, and to C of the species; its sort is unchecked against measurements", "r²SCAN": -0.04, "RPBE": -0.06, "PBEsol": -0.07}, {"member": "Ru(C6H6)(chd)", "note": "3d5/2 of surface Mo bonded to O and 10 Mo, and to 2 C of the species; its own record has a doubt; its sort is unchecked against measurements", "r²SCAN": 0.1, "RPBE": 0.07, "PBEsol": 0.07}], "agreement": {"margin": 0.1, "all methods": {"on_each_member's_sign": {"agree": 2, "disagree": 0, "too_close_to_tell": 3}, "on_each_pair's_order": {"agree": 8, "disagree": 0, "too_close_to_tell": 2}}, "RPBE against r²SCAN": {"on_each_member's_sign": {"agree": 2, "disagree": 0, "too_close_to_tell": 3}, "on_each_pair's_order": {"agree": 8, "disagree": 0, "too_close_to_tell": 2}, "mean_difference": -0.036, "mean_absolute_difference_as_percent_of_the_mean_size": 18.2, "mean_absolute_difference_in_changes_between_members_as_percent_of_their_mean_size": 5.6}, "PBEsol against r²SCAN": {"on_each_member's_sign": {"agree": 2, "disagree": 0, "too_close_to_tell": 3}, "on_each_pair's_order": {"agree": 8, "disagree": 0, "too_close_to_tell": 2}, "mean_difference": -0.036, "mean_absolute_difference_as_percent_of_the_mean_size": 18.2, "mean_absolute_difference_in_changes_between_members_as_percent_of_their_mean_size": 3.5}}}, {"quantity": "C 1s binding energy from the Fermi level, in eV", "methods_and_checks": ["Plane-wave PAW DFT in VASP 6.6.1, as the difference of total energies with and without a core hole, corrected on a surface for the hole's periodic images. Each functional takes the same structure, which r²SCAN+rVV10 in our DFT code relaxed, mostly from a learned potential's proposal. Each element's binding energies are tied to one measured line, so the functionals' agreement on their size shows little, and it's their changes between members that test them. The runs have a frozen core, and on our test molecules r²SCAN's 2p shifts of Al, Si, P and S were on average 6 to 7% larger than all-electron PySCF's, by up to 0.6 eV, and some metals' were off by as large a share or more. A small shift whose initial- and final-state parts nearly cancel can be off by a larger one. A member with unlike atoms of an element gives the sort that its note names. Unless the quantity names an element, that atom can be of another element from one member to the next, as the one that binds comes first. Outside metals each face has its own zero, its vacuum level, so a change of binding energy between faces includes that of their potentials, and spectra wouldn't show it as it stands. Members can differ in their site and coverage, and their own records have the known errors."], "members": [{"member": "Ru(chd)(CO)3", "note": "1s of C in Ru(chd)(CO)3, bonded to O and Ru, and to 3 Mo of the surface; its sort is unchecked against measurements", "r²SCAN": 284.67, "RPBE": 284.71, "PBEsol": 284.93}, {"member": "RuCpEt(CO)2", "note": "1s of C in RuCpEt(CO)2, bonded to O and Ru, and to 3 Mo of the surface; its sort is unchecked against measurements", "r²SCAN": 285.19, "RPBE": 285.18, "PBEsol": 285.4}, {"member": "Ru(dmbd)(CO)3", "note": "1s of C in Ru(dmbd)(CO)3, bonded to O and Ru, and to 3 Mo of the surface; its sort is unchecked against measurements", "r²SCAN": 284.41, "RPBE": 284.48, "PBEsol": 284.7}, {"member": "Ru(C6H6)(chd)", "note": "1s of C in Ru(C6H6)(chd), bonded to H and 2 C, and to 2 Mo of the surface; its own record has a doubt; its sort is unchecked against measurements", "r²SCAN": 284.06, "RPBE": 284.11, "PBEsol": 284.23}], "agreement": {"margin": 0.1, "all methods": {"on_each_member's_sign": {"agree": 4, "disagree": 0}, "on_each_pair's_order": {"agree": 6, "disagree": 0}}, "RPBE against r²SCAN": {"on_each_member's_sign": {"agree": 4, "disagree": 0}, "on_each_pair's_order": {"agree": 6, "disagree": 0}, "mean_difference": 0.0375, "mean_absolute_difference_as_percent_of_the_mean_size": 0.0, "mean_absolute_difference_in_changes_between_members_as_percent_of_their_mean_size": 6.8}, "PBEsol against r²SCAN": {"on_each_member's_sign": {"agree": 4, "disagree": 0}, "on_each_pair's_order": {"agree": 6, "disagree": 0}, "mean_difference": 0.232, "mean_absolute_difference_as_percent_of_the_mean_size": 0.1, "mean_absolute_difference_in_changes_between_members_as_percent_of_their_mean_size": 11.2}}}]}